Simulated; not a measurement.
{"formula": "AlVAsO6", "space_group": "P4_2nm", "property": "electronic permittivity and Born charges", "method": {"name": "HSE06 perturbation theory, with the ions held, on the structure from r²SCAN+U (U = 1 eV on V), in its magnetic order", "program": "dft", "known_error": "In our tests of HSE06 on 15 magnetic insulators, beside four in which it gave no value or didn't finish, the electronic permittivity was typically 6% from the measured one, and no crystal's mean error was much over 10%, except in two compounds of Eu, whose values were 20 and 51% too high."}, "notes": ["The indices and the reflectance, at normal incidence, hold well below the gap and above the vibrations, and the polarisability is by Clausius and Mossotti's relation. A single permittivity is a mean over directions, and the single index and the reflectance follow from the mean electronic permittivity. The principal indices are listed lowest first, and the birefringence is their spread.", "Tensors have x along a and y in the plane of a and b, and a Born tensor is that of the atom at its site's listed position, with a row for each direction of the field. An element's sites are numbered in the structure's order.", "The structure's stability wasn't tested in HSE06.", "The remaining notes are on the crystal's structure and ground state.", "r²SCAN+U can choose the wrong magnetic order, or give one to a crystal that really has none.", "A U can give moments to a compound with one d electron that really has none, as it does the metal SrVO₃, and VO₂, whose ions really pair."], "structure": {"cell": {"a": 4.384, "c": 8.632}, "sites": [["Al", "2a", 0, 0, 0], ["V", "2a", 0, 0, 0.3319], ["As", "2a", 0, 0, 0.665], ["O", "4c", 0.1916, 0.1916, 0.8274], ["O", "4c", 0.1938, 0.1938, 0.5048], ["O", "4c", 0.2029, 0.2029, 0.1622]], "relaxed_in": "r²SCAN+U (U = 1 eV on V)", "starting_structure": "a calculated one from the Alexandria database"}, "values": {"electronic_permittivity": 4.82, "refractive_index": 2.2, "principal_refractive_indices": [2.146, 2.146, 2.292], "birefringence": 0.146, "reflectance_below_the_gap": 0.14, "electronic_polarisability_Å3_per_formula_unit": 11.1, "electronic_permittivity_tensor": [[4.6, 0, 0], [0, 4.6, 0], [0, 0, 5.25]], "born_charges_e": [{"site": "Al", "mean": 3.36, "tensor": [[3.32, -0.36, 0], [-0.36, 3.32, 0], [0, 0, 3.46]]}, {"site": "V", "mean": 5.54, "tensor": [[5.32, -1.09, 0], [-1.09, 5.32, 0], [0, 0, 5.97]]}, {"site": "As", "mean": 5.29, "tensor": [[5.19, -0.63, 0], [-0.63, 5.19, 0], [0, 0, 5.5]]}, {"site": "O1", "mean": -2.52, "tensor": [[-2.78, -1.42, -0.31], [-1.42, -2.78, -0.31], [-0.19, -0.19, -1.99]]}, {"site": "O2", "mean": -2.23, "tensor": [[-1.88, -0.48, -0.39], [-0.48, -1.88, -0.39], [-0.38, -0.38, -2.94]]}, {"site": "O3", "mean": -2.35, "tensor": [[-2.25, -0.9, 0.45], [-0.9, -2.25, 0.45], [0.69, 0.69, -2.53]]}]}, "ground_state": {"method": "r²SCAN+U", "program": "dft", "energy_above_hull_meV_per_atom": 0, "magnetic_order": "antiferromagnetic"}, "run_times": {"this_property": ["HSE06 single point (18 atoms, 32 k-points, spin-polarised): 88 s on 16 vCPUs (Intel Xeon).", "HSE06 DFPT permittivity and Born charges with their ground state (18 atoms, 32 k-points, further k-points of its own for the field's response, spin-polarised): 14 min on 16 vCPUs (Intel Xeon).", "Together these used 4.1 vCPU-hours."]}}